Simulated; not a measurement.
{"formula": "Cs5AcO4", "space_group": "C2/m", "property": "electric field gradients and quadrupole couplings", "method": {"name": "r²SCAN+rVV10", "program": "dft", "known_error": "In our tests on 74 crystals, 83 quadrupole couplings of various elements lay typically 10% from the measured ones, and within 25% four times in five, though small ones can be far off."}, "notes": ["The gradients are for atoms at rest. Vzz is the tensor's principal value of largest size. A coupling is the size of eQVzz/h, for the isotope's tabulated quadrupole moment Q (Stone, IAEA, INDC(NDS)-0833, 2021). A site's number counts its element's sites in the structure's order.", "We haven't compared a gradient at Ac with measurement, so the known error doesn't cover it.", "The values leave out spin–orbit coupling.", "The remaining notes are on the crystal's structure and ground state.", "The gap in r²SCAN+rVV10 is typically 20 to 30% too narrow, by our tests.", "With spin–orbit coupling a gap in r²SCAN+rVV10 is usually too narrow, so it needn't be nearer the real one than the gap without."], "values": {"sites": {"Cs1": {"Vzz_1e21_V_per_m2": 29.9, "asymmetry": 0.48, "isotope": "133Cs", "quadrupole_coupling_size_MHz": 2.48, "highest_NQR_line_MHz": 0.52}, "Cs2": {"Vzz_1e21_V_per_m2": -13.2, "asymmetry": 0.37, "isotope": "133Cs", "quadrupole_coupling_size_MHz": 1.09, "highest_NQR_line_MHz": 0.231}, "Cs3": {"Vzz_1e21_V_per_m2": 4.22, "asymmetry": 0.19, "isotope": "133Cs", "quadrupole_coupling_size_MHz": 0.35, "highest_NQR_line_MHz": 0.075}, "Ac": {"Vzz_1e21_V_per_m2": 27.9, "asymmetry": 0.44}, "O1": {"Vzz_1e21_V_per_m2": 0.49, "asymmetry": 0.55, "Vzz_axis": "along c", "isotope": "17O", "quadrupole_coupling_size_MHz": 0.306, "highest_NQR_line_MHz": 0.087}, "O2": {"Vzz_1e21_V_per_m2": 0.92, "asymmetry": 0.05, "Vzz_axis": "towards a neighbouring Cs", "isotope": "17O", "quadrupole_coupling_size_MHz": 0.569, "highest_NQR_line_MHz": 0.17}}}, "structure": {"cell": {"a": 18.112, "b": 3.939, "c": 8.014, "beta": 103.45}, "sites": [["Cs", "2a", 0, 0, 0], ["Cs", "4i", 0.3348, 0, 0.6573], ["Cs", "4i", 0.3374, 0, 0.1818], ["Ac", "2c", 0, 0, 0.5], ["O", "4i", 0.1446, 0, 0.5727], ["O", "4i", 0.4955, 0, 0.2884]], "relaxed_in": "r²SCAN+rVV10", "starting_structure": "a calculated one from the Alexandria database"}, "ground_state": {"method": "r²SCAN+rVV10", "program": "dft", "energy_above_hull_meV_per_atom": 17, "magnetic_order": "none"}, "notes_on_the_results": {"notes": ["By Löwdin's projections, O1's p orbital along the axis of Vzz holds 1.60 electrons, and the two across it 1.62 each on average; O2's p orbital along the axis of Vzz holds 1.61 electrons, and the two across it 1.64 each on average. These counts move charge from anions to cations, so they compare only between sites with like neighbours, and to about 0.03 electron. In our tests an imbalance of under 0.2 electron followed the gradient poorly."]}, "run_times": {"this_property": ["r²SCAN+rVV10 single point with electric field gradients (10 atoms, 150 k-points): 15 s on 16 vCPUs (Intel Xeon).", "r²SCAN+rVV10 single point (10 atoms, 150 k-points): 22 s on 16 vCPUs (Intel Xeon).", "Together these used 9.9 vCPU-minutes."]}}